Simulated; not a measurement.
{"title": "HBr breaking the Si–Si dimer bond of (*Si)₂(*SiH)SiBr, on Si(100)-(2×1), with one H on each dimer atom", "sort": "cleavage of a dimer bond", "process": "chemical etching, by neutral molecules or atoms in a vacuum, with no ions, light or solvent", "equation": "(*Si)₂(*SiH)SiBr + HBr(g) → (*Si)₂SiBr₂ + *SiH₂", "notation": "A star marks an atom that is bound to the rest of the solid, a dot a dangling bond, and (g) one molecule or atom in the gas.", "surface": "Si(100)-(2×1), with one H on each dimer atom. On the reacting Si atom, Br took the place of H.", "molecules": ["HBr, hydrogen bromide"], "series": [{"series": "A molecule breaks one of a surface atom's bonds (the proton's relay: none; the surface: Si(100)-(2×1), with one H on each dimer atom; the site: 1; the bond: to *SiH (a dimer bond); the atom's end groups: Br; the atom's bonds to the solid: 3)", "what_changes": "the etchant", "here": "HBr"}, {"series": "A molecule breaks one of a surface atom's bonds (the etchant: HBr; the proton's relay: none; the surface: Si(100)-(2×1), with one H on each dimer atom; the site: 1; the atom's end groups: Br; the atom's bonds to the solid: 3; the kind of bond: one to the solid)", "what_changes": "the bond", "here": "to *SiH (a dimer bond)"}, {"series": "A molecule breaks one of a surface atom's bonds (the etchant: HBr; the proton's relay: none; the surface: Si(100)-(2×1), with one H on each dimer atom; the site: 1; the bond: to *SiH (a dimer bond); the atom's bonds to the solid: 3)", "what_changes": "the atom's end groups", "here": "Br"}, {"series": "A molecule breaks one of a surface atom's bonds (the etchant: HBr; the proton's relay: none; the atom's end groups: Br; the atom's bonds to the solid: 3; the kind of bond: one to the solid)", "what_changes": "the surface and its site, and where an atom has unlike bonds the one that breaks", "here": "Si(100)-(2×1), with one H on each dimer atom; site 1; (*Si)₂(*SiH)SiBr; bond to *SiH (a dimer bond)"}, {"series": "A molecule breaks one of a surface atom's bonds (the etchant: HBr; the proton's relay: none; the surface: Si(100)-(2×1), with one H on each dimer atom; the site: 1; the atom's end groups at first: Br; the kind of bond: one to the solid; the earlier steps' gas: HBr)", "what_changes": "the number of earlier steps on that atom, and where an atom has unlike bonds the one that breaks", "here": "0, (*Si)₂(*SiH)SiBr, bond to *SiH (a dimer bond)"}, {"series": "A molecule breaks one of a surface atom's bonds (the etchant: HX; the proton's relay: none; the surface: Si(100)-(2×1), with one H on each dimer atom; the site: 1; the bond: to *SiH (a dimer bond); the atom's end groups: X; the atom's bonds to the solid: 3)", "what_changes": "the halogen X", "here": "Br"}], "method": {"slab": "The slab was cut from the bulk crystal, with 7 atomic layers and an H-capped back. The lowest 2 layers and their H are held. For this record DFT relaxed all but the 32 held atoms of the slab's 80 (Si₅₆H₂₃Br), in a periodic cell of 10.87 by 10.87 Å at 90° (1.18 nm²) that is 25 Å high. The cell's sides and the held atoms' places were set beforehand, with our DFT code, another plane-wave PAW code.", "dft": "Plane-wave PAW DFT in VASP 6.6.1, with a cutoff of 500 eV, a 2×2 mesh of k-points shifted from Γ by 0.5 and 0.5 of a step, Gaussian smearing of 0.01 eV and a dipole correction. Each gas is one molecule in a box, at the same cutoff. The PAW datasets are VASP's Br_GW, H_GW and Si, whose projectors are applied in real space on slabs. Structures were converged on r²SCAN+rVV10's own forces, to 0.03 eV/Å unless a doubt says otherwise, by our optimiser, in which a learned potential only chooses the next point. Each energy is then a single point from a fresh start, with its total moment held at a whole number. Where a closed shell on a slab had orbitals that polarise easily, or a narrow gap, a start with opposed moments was tried too, and a triplet if that won, if the gap was narrow or, in r²SCAN+rVV10, if one atom had filled and empty levels close together. A molecule with a small gap was tried at other total moments. Other methods began from r²SCAN+rVV10's moments, and on a slab kept an open shell's total. The lowest state is given, and that search can miss a lower one. The values in HSE06-D3(BJ), rev-vdW-DF2 and RPBE are such single points on r²SCAN+rVV10's structures, and not those methods' own minima or saddles. RPBE has no dispersion term, so can put a state that dispersion binds, as it does a large adsorbed molecule, far too high. Short launches in RPBE start each run, seed its spins, and print the charges of r²SCAN+rVV10's orbitals, which they then hold still. Their energies and forces, of which VASP can warn, aren't used. HSE06's exact exchange is on VASP's coarser grid (PRECFOCK = Fast), which by an estimate puts about 1% of such cases off by 0.02 to 0.05 eV, or over 10% of a small value.", "search": "Paths were searched with the potential PET-MAD (PET-MAD-S 1.6, learned from r²SCAN without spin), with D3(BJ) added. From 1 choice of reacting atoms it relaxed 240 poses with the bonds half made, tried to climb from 8 of them to saddles, and drove the bonds from 78 other starts, and found 0 paths. A path, or another reaction altogether, may exist. Beside those counts, a second search from 25 new starts, with another learned potential, offered DFT no further path.", "zero_point_terms": "They are harmonic, from the vibrations of 10 atoms at and around the reacting bonds, with all the others held. DFT's are from central differences of 0.03 Å, which soften the turning of an X–H, so that a free H₂'s or HF's reads up to about 200i cm⁻¹. "}, "known_errors": ["Where 17 saddles from the same search were set against experiments, mostly for small molecules on silicon and metals, r²SCAN+rVV10's energy from the gas was off by 0.38 eV on average (70% of their mean size), and too low in 16. Against seven measured activation energies of eliminations from silanes, halodisilanes and germanes in the gas, r²SCAN+rVV10 with zero-point terms was off by 0.18 eV on average (8%), and missed our mark on the changes between like reactions (0.28 eV off, or about 100% of their mean size). On those molecules ωB97M-V (7%) and CCSD(T) (5%) met our marks. The highest step of one atom's removal didn't predict the measured activation energies of eight whole etches of Si and SiO₂, and missed our mark. Three of those, all by halogens or their atoms, had a stage for which no path to a stable product was found, and the other five were off by 0.8 eV on average (about 80%). These checks, and any counts of repeated searches, are from calculations in our DFT code, another code. The quickest 26 of 28 steps that were searched afresh in both codes had the same sort of outcome, though in one a search found only a part of the path. Their r²SCAN+rVV10 barriers and other energies differed by a mean 0.018 eV (under 2%), and by at most 0.05 eV but for two reaction energies (0.13 and 0.28 eV), whose searches probably found different products. The other 2 weren't compared.", "In a random 44 steps with a whole barrier, a harder search from another seed moved that by a mean 0.04 eV (3%), and lowered no highest saddle by over 0.05 eV, but in two it found only a barrier 0.3 or 0.5 eV (5 or 48%) higher. Of eight with a partial or stray path, it lowered one by 1.05 eV (75% of those barriers' mean). Of 11 with no barrier, it gave a saddle in one. ", "Energies are electronic ones, extrapolated to no smearing, with no zero-point, thermal or entropy terms and no spin–orbit coupling. They hold for this slab and coverage, and the slab's size wasn't varied for this case."], "doubts": ["This is the flat monohydride, whereas a wafer that was last cleaned in HF is rougher and richer in H."], "reacting_bonds": {"mechanism_searched": "The reacting Si atom gains Br, and the Si atom from which it parts gains H.", "where_the_product's_search_began": "directly", "bonds_to_form": ["Si49–Br81", "Si52–H82"], "bonds_to_break": ["Br81–H82", "Si49–Si52"]}, "outcome": "No path for this step was found, so the barrier is unknown. The search ended thus: “The search with the potential found no path.” The product is the lowest that a separate search with the potential found, relaxed by DFT.", "values": [{"quantity": "barrier", "definition": "No path was found.", "eV": null}, {"quantity": "reaction energy", "definition": "The energy of the surface after the step less that of the reactants apart. It's negative where the step releases energy.", "eV": {"r²SCAN+rVV10": -0.58, "HSE06-D3(BJ)": -0.68, "rev-vdW-DF2": -0.56, "RPBE": 0.27}, "agreement": "The slab's 3 methods with dispersion agree on the sign, and span 0.12 eV, or 21% of r²SCAN+rVV10's value. RPBE, without dispersion, has the opposite sign to r²SCAN+rVV10.", "zero_point_term_to_add_eV": {"r²SCAN+rVV10": 0.08}}], "states": {"about": "All of these are r²SCAN+rVV10's, unless a key names another method. An atom's number is its place in the cell, and a bonded neighbour is any atom within about 1.3 times the sum of the covalent radii, which at a saddle can be a mere contact. Energies count from the surface before the step, with any arriving gas far away. Stiff vibrations are the harmonic ones above 1300 cm⁻¹, of the atoms around the reacting bonds alone. A slab's gap and edges are those of the whole thin slab at its k-points, surface states and underside included, so they aren't the material's own. Those points omit Γ, so they can overstate even the slab's gap, and serve only to compare states. Where a molecule has no bound empty level, its LUMO is a state of its box. The dipole is the whole cell's, and is positive where its positive end is on top. Bader's charges are left out where their basins were doubtful, and on a slab with covalent bonds between like atoms, where their signs can mislead. Hirshfeld's are on another scale, and are usually several times smaller. ", "in_order": [{"state": "the surface before the step", "is": "a minimum", "lengths_Å": {"Si49–Si52": 2.41}, "stiff_vibrations_per_cm": [2165], "bonded_neighbours_Å": {"Si49": "Br80 2.25, Si41 2.35, Si48 2.35, Si52 2.41", "Si52": "H75 1.49, Si44 2.35, Si43 2.35, Si49 2.41"}, "hirshfeld_charges_e": {"Si49": 0.08, "Si52": 0.07}, "gap_eV": {"r²SCAN+rVV10": 1.67, "HSE06-D3(BJ)": 2.1}, "band_edges_from_the_vacuum_eV": {"r²SCAN+rVV10": {"highest_filled": -5.45, "lowest_empty": -3.78}, "HSE06-D3(BJ)": {"highest_filled": -5.72, "lowest_empty": -3.61}}, "dipole_e_Å": -0.09}, {"state": "the arriving gas", "is": "a molecule of HBr", "lengths_Å": {"Br81–H82": 1.42}, "stiff_vibrations_per_cm": [2650], "bonded_neighbours_Å": {"Br81": "H82 1.42", "H82": "Br81 1.42"}, "hirshfeld_charges_e": {"Br81": -0.09, "H82": 0.09}, "homo_lumo_gap_eV": {"r²SCAN+rVV10": 6.77, "HSE06-D3(BJ)": 7.31}}, {"state": "the surface after the step", "is": "a minimum", "energy_eV": -0.58, "lengths_Å": {"Si49–Br81": 2.24, "Si52–H82": 1.48, "Br81–H82": 2.75, "Si49–Si52": 4.37}, "stiff_vibrations_per_cm": [2133, 2214], "bonded_neighbours_Å": {"Si49": "Br80 2.23, Br81 2.24, Si48 2.34, Si41 2.34", "Si52": "H82 1.48, H75 1.49, Si44 2.35, Si43 2.35", "Br81": "Si49 2.24", "H82": "Si52 1.48"}, "hirshfeld_charges_e": {"Si49": 0.14, "Si52": 0.1, "Br81": -0.03, "H82": -0.07}, "gap_eV": {"r²SCAN+rVV10": 1.73, "HSE06-D3(BJ)": 2.16}, "band_edges_from_the_vacuum_eV": {"r²SCAN+rVV10": {"highest_filled": -5.41, "lowest_empty": -3.68}, "HSE06-D3(BJ)": {"highest_filled": -5.67, "lowest_empty": -3.51}}, "dipole_e_Å": -0.06}]}, "structures": {"about": "Positions in Å of the reacting groups and the atoms that hold them, with the vacuum along +z. The minima and saddles are r²SCAN+rVV10's. The slab is periodic in its plane, so two bonded atoms may be printed a cell apart.", "the surface before the step": "Si41 4.16 6.73 13.71; Si43 4.00 1.43 13.72; Si44 6.72 4.15 13.72; Si48 1.42 3.99 13.71; Si49 3.23 4.93 14.89; Si52 4.93 3.22 14.94; H75 5.28 2.87 16.34; Br80 2.63 5.53 16.98", "the surface after the step": "Si41 4.14 6.78 13.72; Si43 4.02 1.37 13.74; Si44 6.78 4.13 13.74; Si48 1.38 4.01 13.72; Si49 2.75 5.40 15.01; Si52 5.84 2.31 14.90; H75 6.87 1.28 14.56; Br80 1.48 6.65 16.35; Br81 3.91 4.25 16.54; H82 5.85 2.30 16.38"}, "run_times": ["r²SCAN+rVV10 relaxation in VASP, with the learned potential PET-MAD choosing the steps (80 atoms): 707 s on 16 vCPUs (AMD EPYC).", "r²SCAN+rVV10 single point in VASP, after a rough start in RPBE, 3 runs (80 to 82 atoms): 369 to 578 s each on 32 vCPUs (AMD EPYC).", "search for the step's paths with the learned potential PET-MAD and D3(BJ), 2 runs (82 atoms): 3,881 to 5,637 s each on 16 vCPUs (AMD EPYC).", "starts for a second search with the learned potential PET-MAD and D3(BJ), 2 runs (82 atoms): 278 to 290 s each on 8 vCPUs (AMD EPYC).", "searches for saddles and their ends with a learned potential, and not DFT, 2 runs (82 atoms): 71 to 85 s each on one shared H100.", "search for the lowest product with the learned potential PET-MAD and D3(BJ) (82 atoms): 323 s on 16 vCPUs (AMD EPYC).", "r²SCAN+rVV10 relaxation in VASP, with the learned potential PET-MAD choosing the steps, 2 runs (80 to 82 atoms): 217 to 309 s each on 32 vCPUs (AMD EPYC).", "r²SCAN+rVV10 relaxation of a molecule in VASP, with the learned potential PET-MAD choosing the steps (2 atoms): 61 s on 8 vCPUs (AMD EPYC).", "r²SCAN+rVV10 single point of a molecule in VASP, after a rough start in RPBE (2 atoms): 95 s on 8 vCPUs (AMD EPYC).", "rev-vdW-DF2 single point of a molecule in VASP, after a rough start in RPBE (2 atoms): 32 s on 8 vCPUs (AMD EPYC).", "RPBE single point of a molecule in VASP, after a rough start in RPBE (2 atoms): 15 s on 8 vCPUs (AMD EPYC).", "HSE06-D3(BJ) single point of a molecule in VASP, after a rough start in RPBE (2 atoms): 23 s on 8 vCPUs (AMD EPYC).", "rev-vdW-DF2 single point in VASP, after a rough start in RPBE, 2 runs (80 to 82 atoms): 175 to 228 s each on 16 vCPUs (AMD EPYC).", "RPBE single point in VASP, after a rough start in RPBE, 2 runs (80 to 82 atoms): 193 to 210 s each on 16 vCPUs (AMD EPYC).", "HSE06-D3(BJ) single point in VASP, after a rough start in RPBE, 2 runs (80 to 82 atoms): 500 to 878 s each on 32 vCPUs (AMD EPYC).", "r²SCAN+rVV10 force constants by finite differences in VASP, 2 runs (80 to 82 atoms): 3,315 to 4,027 s each on 32 vCPUs (AMD EPYC, Intel Xeon).", "r²SCAN+rVV10 force constants by finite differences in VASP (2 atoms): 238 s on 8 vCPUs (AMD EPYC)."]}